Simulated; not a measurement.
{"formula": "RuAsSe", "space_group": "P2_1/c", "property": "band gap under pressure", "method": {"name": "r²SCAN, from cells of slightly less and more volume with the shape and atoms relaxed, at 0 K", "program": "dft", "known_error": "In our tests of r²SCAN on nine mostly stiff crystals without moments, the gap's dE/d ln V was on average 1.0 eV from the measured one and its dE/dP 7 meV per GPa, though a soft crystal's error per GPa can be many times that."}, "caution": "Some of these results are doubtful; see the notes after them.", "structure": {"cell": {"a": 6.104, "b": 6.087, "c": 6.173, "beta": 112.47}, "sites": [["Ru", "4e", 0.225, 0.0022, 0.2064], ["As", "4e", 0.3549, 0.1316, 0.6218], ["Se", "4e", 0.1599, 0.6274, 0.3136]], "relaxed_in": "r²SCAN", "starting_structure": "a calculated one from the Materials Project"}, "values": {"gap_slope_with_pressure_meV_per_GPa": 6.3, "gap_slope_with_log_volume_eV": -0.95, "least_direct_gap_slope_with_log_volume_eV": -1.34, "hydrostatic_bulk_modulus_GPa": 149}, "ground_state": {"method": "r²SCAN", "program": "dft", "energy_above_hull_meV_per_atom": 60, "band_gap_eV": 0.72, "magnetic_order": "none"}, "notes_on_the_results": {"notes": ["With 2% less and more volume (steps of 0.02 in ln V), and the shape and atoms relaxed, the pressure changes by +3.12 and −2.83 GPa, which is a bulk modulus of 149 GPa. Each 1% of volume changes a by 0.34%, b by 0.30% and c by 0.33%, and the angles too.", "The r²SCAN gap changes by +19 meV when squeezed and by −19 meV when stretched, so dE/d ln V is −0.95 eV and dE/dP is 6.3 meV per GPa.", "The least direct gap changes by +27 meV when squeezed and by −27 meV when stretched, so its dE/d ln V is −1.34 eV and its dE/dP is 9.0 meV per GPa.", "A slope of under 1 eV in the volume is within the method's error, so even its sign is unsure.", "The remaining notes are on the crystal's structure and ground state.", "The crystal lies 60 meV per atom above another structure of this formula, one from our own calculations in space group P2_1/c too but with its atoms arranged differently.", "At its size, the gap in r²SCAN is typically 20 to 40% too narrow, by our tests, and can be under half the real one."]}, "run_times": {"this_property": ["r²SCAN relaxation in a fixed cell, 7 runs (12 atoms, 180 k-points): from 12 s (1 step) to 29 s (5 steps) on 16 vCPUs (AMD EPYC), summing to 2.2 min.", "r²SCAN single point with band energies, 3 runs (12 atoms, 5×5×5 k-mesh, bands at 55 k-points): 7 to 11 s each on 16 vCPUs (AMD EPYC), summing to 28 s.", "Together these used 42 vCPU-minutes."]}}